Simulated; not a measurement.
{"formula": "MoPd3", "space_group": "R-3m", "property": "relaxed structure and formation energy", "method": {"name": "r²SCAN", "program": "dft", "known_error": "On alloys and other crystals with few anions or none in our tests, it missed measured formation enthalpies by 0.05 eV per atom and volumes by 1.5% on average. Its competing phases and elements may have used any of our builds. Put on one zero, their energies agreed within 0.13 meV per atom in nine of ten, but about one magnetic run in fifty ended in another state."}, "notes": ["A learned potential took the relaxation's first steps, and DFT finished it. No distortion of lower symmetry was looked for, except any that an order of spins or orbitals brings, so the crystal may be unstable against one.", "The hull is built from a list of measured and predicted phases of these elements, in the same method. Most of those were relaxed by a learned potential and then loosely by DFT, which in a few left the potential's cell as it was.", "In our tests the cohesive energies of 22 transition metals missed by 0.4 eV per atom on average, and a compound carries its elements' errors in proportion.", "The states at the Fermi level are averaged over about 0.1 eV.", "A label such as Pd1 counts that element's sites, in the structure's order.", "The formation energy is relative to bcc Mo and fcc Pd (ferromagnetic in r²SCAN, unlike the real metal; the moments lower that metal by about 10 meV per Pd atom).", "The relaxed crystal is itself among the listed phases, one from the Materials Project."], "structure": {"cell": {"a": 2.765, "c": 27.141}, "sites": [["Mo", "3a", 0, 0, 0], ["Pd", "3b", 0, 0, 0.5], ["Pd", "6c", 0, 0, 0.252]], "relaxed_in": "r²SCAN", "before_relaxation": {"source": "a calculated one from the Materials Project", "space_group": "R-3m", "cell": {"a": 2.768, "c": 27.188}, "sites": [["Mo", "3a", 0, 0, 0], ["Pd", "3b", 0, 0, 0.5], ["Pd", "6c", 0, 0, 0.2519]]}}, "values": {"formation_energy_eV_per_atom": -0.029, "energy_above_hull_meV_per_atom": 54, "cohesive_energy_eV_per_atom": 4.51, "band_gap_eV": 0.0, "states_at_fermi_level_per_eV_per_atom": 1.17, "unenhanced_sommerfeld_coefficient_mJ_per_K2_per_mol_of_atoms": 2.77, "density_g_per_cm3": 11.51, "volume_Å3_per_atom": 14.98, "magnetic_order": "none", "dimensions_of_bonding": 3, "is_polar": false, "nearest_neighbours_Å": {"Mo–Pd": 2.73, "Pd–Pd": 2.77}, "neighbours": {"Mo": "6 Pd at 2.73 Å and 6 Mo at 2.77 Å [cuboctahedron]", "Pd1": "12 Pd (6 at 2.77 and 6 at 2.81 Å) [cuboctahedron]", "Pd2": "3 Mo at 2.73 Å and 9 Pd (6 at 2.77 and 3 at 2.81 Å) [cuboctahedron]"}, "lowest_mixture_of_other_formulas": [{"formula": "MoPd2", "space_group": "Immm", "share_of_atoms": 0.625, "formation_energy_eV_per_atom": -0.079, "structure_is_from": "the Materials Project"}, {"formula": "MoPd8", "space_group": "I4/mmm", "share_of_atoms": 0.375, "formation_energy_eV_per_atom": -0.092, "structure_is_from": "Alexandria"}], "energy_above_that_mixture_meV_per_atom": 54}, "notes_on_the_results": {"notes": ["Another structure of this formula, one built by analogy with a form of MoNi₃, in space group Pmmn, lies 14 meV per atom below the crystal. That structure has a formation energy of −0.044 eV per atom and 14.8 Å³ per atom, and is listed with 8 atoms in its primitive cell. On its own mesh of k-points, that structure's gap is zero in r²SCAN.", "No lower state came from starting with parallel or opposed spins."]}, "run_times": {"relaxation_and_ground_state": ["The learned potential PET-MAD, first guess at the structure, which DFT may not use (4 atoms): 16 s on 4 vCPUs (AMD EPYC).", "r²SCAN single point, 15 runs: from 3 s (4 atoms, 722 k-points, light settings) to 26 s (8 atoms, 392 k-points, spin-polarised, light settings) on 4 vCPUs, summing to 3.0 min.", "r²SCAN relaxation, 2 runs (4 atoms, 6 steps): 13 s (675 k-points) and 25 s (3,456 k-points) on 4 vCPUs.", "r²SCAN single point with band energies (4 atoms, 784 k-points, bands at 338 k-points): 20 s on 4 vCPUs (AMD EPYC 7R43).", "Together these used 17 vCPU-minutes."]}}